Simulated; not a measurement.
{"formula": "CeCuGeH", "space_group": "P-3m1", "property": "Bader charges", "method": {"name": "r²SCAN, with Bader's analysis of the density", "program": "our DFT code", "known_error": "In our tests on over 100 crystals, our DFT code's and VASP's mean charges of an element differed by 0.01 e in the median, and by about 0.3 e at most, in perchlorates, where our DFT code's match a calculation with all the electrons."}, "notes": ["Sites are numbered by element in the order of the structure's list, and are given only where an element's atoms differ by 0.05 e or more.", "A Bader charge is not an oxidation state: in a salt it's usually smaller, and in an alloy it also counts how the atoms share the space.", "Our own script averages the atoms' charges, and gives any maximum of the density on a bond between two like atoms of a non-metal or metalloid to those atoms.", "Electrons between the atoms, as in an electride, count as an atom's unless the density has a maximum there.", "The remaining notes are on the crystal's structure and ground state.", "r²SCAN leaves the 4f electron of trivalent Ce at the Fermi level, which can make an insulator a metal. A partly filled 4f shell has several states in r²SCAN, and a calculation can end in one that is up to 0.1 eV per atom above the lowest.", "r²SCAN can give a metal moments that are too large, or that the real one lacks, and can choose the wrong order."], "caution": "The crystal's structure or ground state is in some doubt; see the notes after the results.", "values": {"mean_charges_e": {"Ce": 1.6, "Cu": -0.29, "Ge": -0.83, "H": -0.48}, "charges_of_unlike_sites_e": {"Ce1": 1.69, "Ce2": 1.51}, "mean_basin_volumes_Å3": {"Ce": 20.0, "Cu": 15.2, "Ge": 22.1, "H": 5.8}}, "structure": {"cell": {"a": 4.165, "c": 8.396}, "sites": [["Ce", "1a", 0, 0, 0], ["Ce", "1b", 0, 0, 0.5], ["Cu", "2d", "1/3", "2/3", 0.2387], ["Ge", "2d", "1/3", "2/3", 0.7235], ["H", "2d", "1/3", "2/3", 0.041]], "relaxed_in": "r²SCAN", "starting_structure": "a calculated one from the Materials Project"}, "ground_state": {"method": "r²SCAN", "program": "our DFT code", "energy_above_hull_meV_per_atom": 6, "magnetic_order": "antiferromagnetic"}, "notes_on_the_results": {"notes": ["The remaining notes are on the crystal's structure and ground state.", "The crystal lies 6 meV per atom above another structure of this formula, one from Alexandria in space group P3m1.", "In its magnetic order, a distortion shifts atoms by up to 0.01 Å, which is averaged out in the structure that is given."]}, "run_times": {"this_property": ["Our DFT code, r²SCAN single point with Bader charges (32 atoms, 216 k-points, spin-polarised): 13 min on 16 vCPUs (Intel Xeon)."]}}